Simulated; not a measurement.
{"formula": "Rb2UI4Cl2", "space_group": "C2/m", "property": "magnetic ground state among collinear orders", "method": {"name": "r²SCAN+U (U = 1 eV on uranium)", "program": "dft", "known_error": "On oxides and halides of Ce and uranium we have tested it on only two measured magnets, which are too few to give its error."}, "notes": ["The moments are spins alone, and a site's is that within a sphere whose radius is about 0.4 of its atom's shortest bond.", "The values with spin–orbit coupling rest on a further run, with no atom moved and the spins started along c. All the others leave it out. A small change in an actinide's spin doesn't show that the coupling matters little.", "The moments on uranium are the spins alone, without the orbital moment, which opposes the spin and is usually as large or larger. The real moments on uranium, and their order, may be quite different, or they may vanish.", "In our tests on UO₂, CeO₂ and CeF₃, the gap in r²SCAN+U was about 1 to 3 eV too narrow (against the measured gaps in Chen and Kaltsoyannis, J. Phys. Chem. C 126, 11426, 2022; Lukens et al., Chemical Science, 2023; and Itoh et al., Journal of Luminescence, 2009).", "With spin–orbit coupling a gap in r²SCAN+U is usually too narrow, so it needn't be nearer the real one than the gap without."], "caution": "Some of these results are doubtful; see the notes after them.", "values": {"magnetic_order": "ferromagnetic", "kind_of_order_is_decided_in_this_method": false, "net_moment_μB_per_formula_unit": 2.0, "magnetisation_T": 0.063, "site_moments_μB": {"U": 1.9, "Cl": -0.04}, "with_spin_orbit": {"sizes_of_spin_moments_μB": {"U": 1.79}, "net_spin_moment_μB_per_formula_unit": 1.91}, "without_it_on_the_same_k_points": {"sizes_of_spin_moments_μB": {"U": 1.9}, "net_spin_moment_μB_per_formula_unit": 2.0}, "list_of_orders": [{"order": "spins opposed in all of the U–U pairs at 6.66 Å and half at 7.89 Å", "energy_meV_per_magnetic_atom": -0.2}, {"order": "spins opposed in none of the U–U pairs at 6.66 Å and half at 7.89 Å", "energy_meV_per_magnetic_atom": -0.1}, {"order": "spins opposed in none of the U–U pairs at 6.66 Å and all at 7.89 Å", "energy_meV_per_magnetic_atom": -0.1}, {"order": "spins opposed in all of the U–U pairs at 6.66 Å and all at 7.89 Å", "energy_meV_per_magnetic_atom": -0.1}, {"order": "parallel spins", "energy_meV_per_magnetic_atom": 0}]}, "structure": {"cell": {"a": 13.318, "b": 8.478, "c": 6.657, "beta": 98.55}, "sites": [["Rb", "4i", 0.3408, 0, 0.7104], ["U", "2a", 0, 0, 0], ["I", "8j", 0.1053, 0.2566, 0.7872], ["Cl", "4i", 0.1492, 0, 0.2943]], "relaxed_in": "r²SCAN+U (U = 1 eV on uranium)", "starting_structure": "a calculated one from the Alexandria database"}, "ground_state": {"method": "r²SCAN+U", "program": "dft", "energy_above_hull_meV_per_atom": 13}, "notes_on_the_results": {"notes": ["By their coarse meshes of k-points, the list's energies can be several meV off.", "The lowest orders that were compared lie within 1 meV per magnetic atom of each other, so in this method the crystal would order only below about 10 K, if at all, unless other pairs of spins couple more strongly.", "The magnetic order is undecided, since the lowest states are too close to rank with confidence. One of them has opposed spins and no net moment, and the values are for another.", "No state is clearly lower than this one, of those found from seven collinear starts. The list's distances and energies, per U, are from rougher runs with fewer k-points, on the structure relaxed from parallel spins. With the full k-points, and relaxed only where that promised a gain, the best other state lies 0.2 meV per U lower. That is so slight that parallel spins are shown by convention. The gap depends on the order: in r²SCAN+U and on the same k-points, another state, with opposed spins and no net moment, has a gap that is 0.15 eV wider. The list leaves out further states, from 0.0 up.", "The electrons with a U may settle in several states, and this is the lowest that a search found in this cell."]}}